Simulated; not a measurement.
{"formula": "Na4SbO5", "space_group": "I4", "property": "refractive index and optical absorption", "method": {"name": "r²SCAN by independent particles, moved to HSE06's gap, without excitons, local fields, phonons or spin–orbit coupling", "program": "dft", "known_error": "We have no test on magnets, and in our tests on 54 other crystals with direct gaps over 1.2 eV, it missed the refractive index measured below the gap by 3% on average."}, "notes": ["The onsets share the error of HSE06's gap. We have no test on such magnets, and in our tests on 44 magnetic insulators of 3d metals HSE06 missed the measured gap by 0.7 eV on average.", "The remaining notes are on the crystal's structure and ground state.", "By the formula's charges, its anions' p bands have holes, which r²SCAN tends to spread too far. A real crystal would probably trap those, on single anions or between two, and so have a wider gap.", "r²SCAN can choose the wrong magnetic order, or give one to a crystal that really has none."], "caution": "Some of these results are doubtful; see the notes after them.", "structure": {"cell": {"a": 7.281, "c": 4.828}, "sites": [["Na", "8c", 0.0874, 0.2989, 0], ["Sb", "2a", 0, 0, 0.4572], ["O", "2a", 0, 0, 0.0586], ["O", "8c", 0.0768, 0.2544, 0.5179]], "relaxed_in": "r²SCAN", "starting_structure": "a calculated one from the Alexandria database"}, "values": {"refractive_index_at_long_wavelengths": 2.35, "electronic_permittivity": 5.73, "refractive_index_at_589_nm": 1.35, "refractive_index_at_589_nm_by_polarisation": {"across c": 1.2, "along c": 1.67}, "birefringence_at_long_wavelengths": 0.966, "birefringence_at_589_nm": 0.467, "abbe_number": null, "onset_of_direct_absorption_at_1_per_μm_eV": 0.76, "onset_above_band_gap_eV": 0.01, "onset_of_direct_absorption_at_10_per_μm_eV": 1.02, "direct_absorption_at_589_nm_per_μm": 7.0, "efficiency_of_an_ideal_solar_cell_0.5_μm_thick_by_direct_absorption_percent": 23.9}, "ground_state": {"method": "r²SCAN", "program": "dft", "energy_above_hull_meV_per_atom": 100, "magnetic_order": "ferromagnetic", "kind_of_order_is_decided_in_this_method": false}, "notes_on_the_results": {"notes": ["Every transition is moved up by 0.44 eV, which makes the least direct gap 0.75 eV, as in HSE06. That is also its band gap.", "The transition across r²SCAN's least direct gap, at Γ, is weak: its Kane energy 2|p|²/m is 0.18 eV, as a mean over polarisations (0.27 across c and 0.00 along c). That is summed over the 2 transitions within about 0.03 eV of the lowest. No transition at that point up to 3.0 eV higher has a mean Kane energy of 1 eV.", "Some polarisation reaches 1 per μm at 0.75 eV, and at 0.99 eV all of them do, a spread of 0.24 eV. By axis, it is first reached at 0.75 eV across c and 0.99 eV along c.", "Up to 8 eV, the mean ε₂, smoothed by 0.1 eV, has peaks of 8.9 at 1.2 eV, 1.9 at 4.3 eV and 1.7 at 5.6 eV.", "Light of 589 nm lies above the direct gap, so the index there is the real part of a complex one, which we haven't tested and which can change fast with the wavelength. The mean index rises by 0.3563 from 656 to 486 nm, for an Abbe number of 1.0, which doesn't count, since the crystal absorbs at or near those wavelengths.", "The mean indices, the absorption, its onsets and the efficiency are from n and k averaged over the three principal polarisations, whose permittivities are the eigenvalues of the complex tensor. The electronic permittivity is the mean of those eigenvalues in the static limit, and so needn't be the mean index squared. At 589 nm the three polarisations have indices of 1.20, 1.20 and 1.67, and coefficients 4πk/λ of 10, 10 and 0.20 per μm. Where the polarisations differ much, a real film or powder can be far from their mean, depending on its grains' size and orientation.", "Sunlight (AM1.5G) offers 57.4 mA/cm² above the band gap of 0.75 eV, of which a film 500 nm thick on a mirror, with no reflection at its front, absorbs 54.9. With only the radiative loss of a perfect absorber with that gap, a film's efficiency would be 23.9%. That is as uncertain as the absorption near the edge.", "The shift exceeds the gap that it corrects, so the strength of the absorption near the edge is uncertain. Where that absorption is strong, the index is uncertain too, even at long wavelengths. In a magnet one shift for all transitions is crude, and those within an ion's own shell, which colour many such crystals, are missing. If p, d or f levels of Sb form a band edge, spin–orbit coupling mixes them, which can brighten a weak or forbidden transition, though not one that parity forbids, and can shrink the spread between polarisations.", "The remaining notes are on the crystal's structure and ground state.", "The magnetic order is undecided, since the lowest states are too close to rank with confidence.", "The gap depends on the order: in r²SCAN and on the same k-points, another state, with opposed spins and no net moment, has a gap that is 0.19 eV wider."]}, "run_times": {"this_property": ["HSE06 single point with band energies (10 atoms, 81 k-points, bands at 8 k-points, spin-polarised): 41 s on 16 vCPUs (Intel Xeon).", "r²SCAN single point with independent-particle optics (10 atoms, 8×8×8 k-mesh, 70 bands, k·p interpolation between the k-points, spin-polarised): 33 s on 16 vCPUs (Intel Xeon).", "r²SCAN single point with independent-particle optics (10 atoms, 8×8×8 k-mesh, 1 k-point for the optics, 13 empty bands, spin-polarised): 82 s on 16 vCPUs (Intel Xeon).", "Together these used 42 vCPU-minutes."]}}